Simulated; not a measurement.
{"material": "amorphous Ti₈₈Hf₁₂ oxide", "family": "optical oxide films and glasses", "design": {"base": "Ti", "second": "Hf", "second_percent": 12, "third": null, "third_percent": 0, "fourth": null, "fourth_percent": 0}, "nominal_atomic_percent": {"Hf": 4.0, "O": 66.67, "Ti": 29.33}, "method": "One cell of this glass, which learned potentials quenched from the melt and DFT then relaxed. One cell's values scatter about the glass's. Springs kept the hot anions from pairing. So fast a quench leaves more disorder than a real glass has, and the composition may really crystallise or unmix. VASP then calculated the cells in r²SCAN+rVV10 at one k-point, without spin. A cell counts as relaxed if no force is over 0.15 eV/Å. A learned potential proposes how the ions follow a strain or a field, and directions in which it slides are pinned. That can leave one cell's modulus a fifth too high. The moduli are Voigt's averages, an upper bound. Neighbours are counted within 1.32 times the cation's usual distance to its three nearest anions, and their means are over the cations. The mean bond length averages each kind of bond's median. The formation energy is from the elements' crystals and molecules, whose runs had their own cutoff and k-meshes, with no correction. The electrons' responses are plain r²SCAN's. The spectrum is of independent electrons on a finer mesh, with the empty bands raised by HSE06's shift. Tauc's line is fitted where α is 30,000 to 200,000 per cm, and no gap is given where it ends well below the cells' lowest transitions. The index is at 633 nm, from ε∞ in a finite field, with that spectrum's dispersion.", "check_against_measurements": {"summary": "Against measurements on dense films and bulk glasses of oxides and oxynitrides, this method's mean error, and its root-mean-square error in a change, were: density 1% low and 5% (45 cases); Young's modulus 18% low and 21% (29 cases); index 1% high and 3% (34 cases); dielectric constant κ 3% low and 37% (76 cases); Tauc gap 13% low and 23% (31 cases, and 1 with no value). Over amorphous materials of all sorts, they were 1% high and 2% for 50 bond lengths, and 1% high and 13% for 53 coordination numbers. No formation energy or thermal conductivity was compared.", "properties": {"density": {"bar": "met", "least_change_taken_as_resolved": "12%"}, "Young's modulus": {"bar": "missed, with an error in a change of 21% (23% among films), against a bar of 11% and 64% for predicting no change", "least_change_taken_as_resolved": "26%"}, "refractive index": {"bar": "missed, with an error in a change of 4.1% among films, against a bar of 3.5% and 19% for predicting no change", "least_change_taken_as_resolved": "7%"}, "dielectric constant κ": {"bar": "missed, with an error in a change of 37% (45% among films), against a bar of 15% and 90% for predicting no change", "least_change_taken_as_resolved": "57%"}, "Tauc gap": {"bar": "missed, with an error in a change of 23%, against a bar of 9% and 39% for predicting no change", "least_change_taken_as_resolved": "26%"}, "mean bond length": {"bar": "missed, with an error in a change of 2.7% among films, against a bar of 2% and 22% for predicting no change", "least_change_taken_as_resolved": "4%"}, "mean coordination number": {"bar": "missed, with an error in a change of 13% (15% among films), against a bar of 10% and 69% for predicting no change", "least_change_taken_as_resolved": "17%"}}}, "atoms_in_the_cell": {"Hf": 4, "O": 66, "Ti": 29}, "density_g_per_cm3": 4.622, "youngs_modulus_gpa": 138.894, "mean_coordination": 5.758, "mean_bond_length_angstrom": 1.958, "formation_energy_ev_per_atom": -3.351, "static_dielectric_constant": 27.799, "refractive_index": 2.386, "tauc_gap_ev": 4.068, "bulk_modulus_gpa": 115.363, "shear_modulus_gpa": 53.448, "electronic_dielectric_constant": 5.36, "hse06_gap_between_levels_at_gamma_ev": 4.165, "failures": [], "structure_from_the_learned_potential": {"cubic_cell_side_angstrom": 10.426, "positions_angstrom": {"Hf": [[5.893, 9.639, 6.722], [8.644, 6.931, 1.039], [0.115, 0.987, 9.044], [9.762, 0.212, 5.854]], "O": [[1.965, 7.031, 6.426], [9.589, 4.744, 7.857], [2.023, 0.309, 9.077], [5.479, 7.634, 7.509], [4.217, 6.333, 5.634], [10.043, 9.816, 10.347], [7.874, 3.212, 10.068], [6.265, 2.629, 4.953], [1.535, 3.717, 4.194], [7.723, 8.632, 0.011], [4.299, 9.405, 2.369], [3.283, 3.764, 9.83], [9.644, 8.982, 4.646], [7.622, 7.164, 4.403], [5.177, 2.008, 2.441], [5.786, 0.652, 8.083], [8.476, 4.316, 5.415], [0.633, 0.521, 2.108], [5.063, 3.325, 7.125], [6.48, 0.566, 0.376], [7.559, 3.889, 2.725], [1.505, 5.321, 1.359], [4.779, 0.588, 5.461], [8.673, 1.514, 1.621], [7.744, 10.301, 5.527], [4.852, 4.346, 1.804], [1.236, 9.699, 5.777], [4.024, 3.785, 4.546], [6.223, 5.168, 4.382], [3.765, 5.605, 8.0], [3.987, 0.797, 0.478], [1.57, 4.495, 6.535], [2.645, 1.889, 6.259], [6.782, 4.798, 7.99], [3.014, 8.559, 4.452], [5.482, 6.021, 9.909], [10.232, 7.442, 8.192], [5.455, 2.885, 9.825], [6.998, 10.05, 2.664], [0.055, 1.868, 7.168], [9.206, 5.022, 0.478], [5.927, 8.734, 4.832], [6.849, 6.486, 1.788], [8.051, 6.635, 9.432], [1.172, 8.248, 2.997], [3.378, 6.865, 1.034], [9.029, 8.817, 2.15], [1.926, 6.159, 3.958], [4.612, 6.927, 3.041], [7.706, 2.331, 7.454], [3.791, 9.259, 6.882], [2.662, 0.944, 3.829], [7.477, 8.791, 7.918], [10.185, 6.6, 5.549], [2.392, 2.765, 1.524], [1.383, 5.474, 9.297], [2.665, 7.948, 8.993], [9.832, 9.928, 7.723], [8.433, 0.77, 9.467], [0.324, 2.746, 9.971], [2.231, 9.031, 0.876], [0.173, 7.468, 0.524], [10.378, 3.364, 2.316], [9.534, 5.925, 2.899], [0.159, 1.656, 4.644], [5.017, 8.84, 9.861]], "Ti": [[3.011, 10.148, 5.303], [3.229, 9.732, 9.916], [8.197, 10.353, 0.873], [5.552, 6.951, 4.568], [0.389, 9.236, 1.611], [6.83, 1.655, 9.139], [7.798, 9.046, 4.097], [0.331, 6.042, 7.185], [5.123, 6.054, 1.329], [2.754, 5.162, 5.206], [1.797, 6.883, 10.333], [4.132, 2.639, 0.755], [8.732, 3.289, 1.35], [1.089, 2.749, 5.94], [5.785, 3.556, 3.434], [5.441, 0.278, 1.876], [4.923, 4.5, 8.718], [0.708, 4.965, 2.923], [8.38, 4.801, 9.148], [1.566, 3.939, 0.052], [6.274, 7.752, 9.212], [0.954, 7.953, 4.898], [3.11, 8.114, 2.542], [3.533, 7.395, 7.411], [7.065, 3.599, 6.503], [8.115, 5.379, 4.051], [9.045, 8.657, 8.839], [1.392, 1.888, 3.003], [4.413, 2.371, 5.743]]}}, "structure_relaxed_by_dft": {"cubic_cell_side_angstrom": 10.43, "positions_angstrom": {"Hf": [[5.914, 9.633, 6.723], [8.644, 6.933, 1.052], [0.109, 0.993, 9.044], [9.776, 0.211, 5.858]], "O": [[1.944, 7.072, 6.444], [9.586, 4.75, 7.864], [2.012, 0.303, 9.095], [5.484, 7.649, 7.527], [4.209, 6.345, 5.628], [10.058, 9.84, 10.362], [7.885, 3.2, 10.086], [6.27, 2.634, 4.949], [1.537, 3.721, 4.194], [7.754, 8.638, 0.003], [4.29, 9.405, 2.365], [3.28, 3.771, 9.835], [9.65, 8.976, 4.651], [7.63, 7.174, 4.383], [5.199, 2.001, 2.434], [5.785, 0.634, 8.1], [8.476, 4.311, 5.426], [0.664, 0.515, 2.135], [5.05, 3.325, 7.121], [6.483, 0.574, 0.371], [7.57, 3.896, 2.732], [1.491, 5.333, 1.357], [4.792, 0.587, 5.472], [8.694, 1.511, 1.633], [7.753, 10.298, 5.531], [4.855, 4.34, 1.8], [1.238, 9.707, 5.757], [4.036, 3.785, 4.529], [6.237, 5.176, 4.384], [3.758, 5.612, 7.983], [3.979, 0.805, 0.485], [1.584, 4.513, 6.524], [2.643, 1.911, 6.26], [6.769, 4.787, 8.002], [3.014, 8.562, 4.444], [5.467, 6.001, 9.91], [10.2, 7.432, 8.18], [5.452, 2.885, 9.824], [6.991, 10.046, 2.656], [0.052, 1.867, 7.17], [9.217, 5.018, 0.475], [5.932, 8.733, 4.835], [6.835, 6.501, 1.776], [8.016, 6.614, 9.473], [1.155, 8.222, 2.986], [3.368, 6.857, 1.025], [9.029, 8.832, 2.155], [1.953, 6.162, 3.954], [4.6, 6.916, 3.043], [7.7, 2.331, 7.453], [3.795, 9.262, 6.872], [2.7, 0.977, 3.844], [7.484, 8.792, 7.927], [10.193, 6.566, 5.53], [2.398, 2.784, 1.529], [1.372, 5.485, 9.294], [2.668, 7.954, 9.001], [9.846, 9.933, 7.726], [8.438, 0.765, 9.473], [0.322, 2.753, 9.976], [2.228, 9.022, 0.879], [0.153, 7.486, 0.496], [10.392, 3.375, 2.323], [9.536, 5.929, 2.888], [0.174, 1.66, 4.646], [5.025, 8.822, 9.908]], "Ti": [[3.019, 10.146, 5.304], [3.237, 9.743, 9.931], [8.201, 10.369, 0.877], [5.557, 6.953, 4.563], [0.388, 9.248, 1.613], [6.821, 1.652, 9.148], [7.811, 9.05, 4.088], [0.331, 6.034, 7.185], [5.111, 6.055, 1.321], [2.782, 5.148, 5.2], [1.794, 6.904, 10.333], [4.134, 2.655, 0.766], [8.748, 3.294, 1.365], [1.082, 2.759, 5.945], [5.787, 3.548, 3.427], [5.437, 0.264, 1.864], [4.91, 4.495, 8.713], [0.716, 4.983, 2.933], [8.376, 4.788, 9.165], [1.557, 3.96, 0.044], [6.287, 7.75, 9.224], [0.951, 7.948, 4.892], [3.105, 8.104, 2.546], [3.528, 7.405, 7.41], [7.059, 3.603, 6.506], [8.127, 5.385, 4.062], [9.059, 8.67, 8.85], [1.412, 1.901, 3.016], [4.413, 2.36, 5.737]]}}, "run_times": ["melt and quench on the learned potential PET-MAD-S 1.6, 6 runs (99 atoms): 3,578 to 5,046 s each on 4 vCPUs (Intel Xeon).", "r²SCAN+rVV10 relaxation in VASP, 6 runs (99 atoms): 529 to 4,996 s each on 16 vCPUs (AMD EPYC, Intel Xeon).", "r²SCAN response to a field in VASP, 4 runs (99 atoms): 1,376 to 2,299 s each on 16 vCPUs (AMD EPYC).", "r²SCAN+rVV10 force constants in VASP, 4 runs (99 atoms): 651 to 1,149 s each on 16 vCPUs (AMD EPYC, Intel Xeon).", "r²SCAN+rVV10 elastic constants in VASP, 6 runs (99 atoms): 952 to 1,590 s each on 16 vCPUs (AMD EPYC, Intel Xeon).", "HSE06 levels in VASP, 4 runs (99 atoms): 233 to 337 s each on 16 vCPUs (AMD EPYC, Intel Xeon).", "r²SCAN optical spectrum in VASP, 4 runs (99 atoms): 618 to 949 s each on 16 vCPUs (AMD EPYC, Intel Xeon)."]}